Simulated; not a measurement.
{"formula": "ZrWGe", "space_group": "Pnma", "property": "plasma frequency and Fermi velocity", "method": {"name": "r²SCAN", "program": "The DFT code and BoltzTraP2 26.3.1", "known_error": "In our tests on 28 metals, its plasma frequencies missed the measured ones by 13% in the median and were mostly too high, most of all in the magnets Fe and FeSn, at 1.7 and 2.6 times the measured."}, "notes": ["BoltzTraP2 interpolated the bands from 1134 irreducible k-points. The sums over the Fermi surface are at 300 K, without spin–orbit coupling. The plasma frequency is Drude's, unscreened. All electrons are taken to have one mean free path λ, which isn't calculated. Correlations that make electrons heavier are left out."], "values": {"plasma_frequency_eV": 3.21, "rms_fermi_velocity_1e5_m_per_s": 4.38, "resistivity_times_mean_free_path_1e-16_ohm_m2": 22.1, "lowest_plasma_frequency_eV": 2.71, "highest_plasma_frequency_eV": 3.67, "resistivity_times_mean_free_path_along_best_axis_1e-16_ohm_m2": 17.0, "resistivity_times_mean_free_path_along_worst_axis_1e-16_ohm_m2": 30.2}, "structure": {"cell": {"a": 7.013, "b": 3.588, "c": 8.325}, "sites": [["Zr", "4c", 0.0464, 0.25, 0.1669], ["W", "4c", 0.1269, 0.25, 0.5579], ["Ge", "4c", 0.2505, 0.25, 0.8587]], "relaxed_in": "r²SCAN", "starting_structure": "a calculated one from the Alexandria database"}, "ground_state": {"method": "r²SCAN", "program": "dft", "energy_above_hull_meV_per_atom": 52, "magnetic_order": "none"}, "notes_on_the_results": {"notes": ["The plasma frequency is 3.67 eV along a, 3.19 along c and 2.71 along b, with a root mean square of 3.21. On their own k-mesh, these sums have 0.36 states per eV and atom at the Fermi level.", "The resistivity times λ is 17.0 × 10⁻¹⁶ Ω m² along a, 22.9 along c and 30.2 along b, with a harmonic mean of 22.1."]}, "run_times": {"this_property": ["r²SCAN single point with band energies, 7 runs (12 atoms, 216 k-points): from 9 s (bands at 75 k-points) to 41 s (bands at 1,134 k-points) on 16 vCPUs (AMD EPYC), summing to 2.2 min.", "BoltzTraP2, band interpolation and Boltzmann transport, 4 runs (12 atoms, 7 bands): from 3 s (75 irreducible k-points) to 9 s (1,134 irreducible k-points) on 4 vCPUs (AMD EPYC), summing to 18 s.", "Together these used 37 vCPU-minutes."]}}